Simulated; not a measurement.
{"formula": "HfFe4Ir", "space_group": "F-43m", "property": "magnetic ground state among collinear orders", "method": {"name": "r²SCAN", "program": "dft", "known_error": "On metals of V to Ni other than oxides and halides in our tests, it told rightly whether a magnet has a net moment or is an antiferromagnet in 82 of 96, made strong magnets' net moments 14% too large on average, and gave moments to 13 of 22 that have no magnetic order. Its competing phases and elements may have used any of our builds. Put on one zero, their energies agreed within 0.13 meV per atom in nine of ten, but about one magnetic run in fifty ended in another state."}, "notes": ["The moments are spins alone, and a site's is that within a sphere whose radius is about 0.4 of its atom's shortest bond.", "The values with spin–orbit coupling rest on a further run, with no atom moved and the spins started along c. All the others leave it out.", "Moments that are too large can reverse the polarisation's sign, as they do in iron.", "r²SCAN puts the magnetic metals Cr, Fe and Co too low in energy beside many of their compounds, so one that has been made can seem unstable, most of all where that element is among its competing phases.", "In our tests r²SCAN made most magnetic metals' net moments too large, a few by over half. A weak moment can be several times too large, and even a large one may not be real.", "The magnetic orders were compared without spin–orbit coupling, which is strong on Ir, and can change which is lowest."], "caution": "Some of these results are doubtful; see the notes after them.", "values": {"magnetic_order": "ferromagnetic", "kind_of_order_is_decided_in_this_method": true, "net_moment_μB_per_formula_unit": 10.5, "magnetisation_T": 1.51, "site_moments_μB": {"Hf": -0.36, "Fe": 2.69, "Ir": 0.81}, "spin_polarisation_at_fermi_level_percent": -45, "with_spin_orbit": {"sizes_of_spin_moments_μB": {"Hf": 0.34, "Fe": 2.71, "Ir": 0.81}, "net_spin_moment_μB_per_formula_unit": 10.68}, "without_it_on_the_same_k_points": {"sizes_of_spin_moments_μB": {"Hf": 0.34, "Fe": 2.72, "Ir": 0.84}, "net_spin_moment_μB_per_formula_unit": 10.74}, "list_of_orders": [{"order": "parallel spins", "energy_meV_per_magnetic_atom": 0}, {"order": "spins opposed in half of the Fe–Fe pairs at 2.42 Å and none at 2.44 Å", "energy_meV_per_magnetic_atom": 121}, {"order": "spins opposed in 2/3 of the Fe–Fe pairs at 2.42 Å and none at 2.44 Å", "energy_meV_per_magnetic_atom": 157}, {"order": "spins opposed in none of the Fe–Fe pairs at 2.42 Å and half at 2.44 Å", "energy_meV_per_magnetic_atom": 241}]}, "structure": {"cell": {"a": 6.864}, "sites": [["Hf", "4a", 0, 0, 0], ["Fe", "16e", 0.6245, 0.6245, 0.6245], ["Ir", "4c", 0.25, 0.25, 0.25]], "relaxed_in": "r²SCAN", "starting_structure": "a calculated one from the Alexandria database"}, "ground_state": {"method": "r²SCAN", "program": "dft", "energy_above_hull_meV_per_atom": 95}, "notes_on_the_results": {"notes": ["By their coarse meshes of k-points, the list's energies can be several meV off.", "The polarisation is averaged over about 0.1 eV, and is negative since it favours the minority spin.", "The opposed moments on Hf are too small to count in the order's name, and over 0.5 μB they would make it ferrimagnetic.", "This is the lowest state found from nine collinear starts. The list's distances and energies, per Fe, are from rougher runs with fewer k-points, on the structure relaxed from parallel spins. With the two compared states relaxed and with the full k-points, the best other state lies 117 meV per Fe higher. The list leaves out further states, from +261 up."]}}